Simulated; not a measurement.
{"formula": "RbNaGe2As2", "space_group": "P3m1", "property": "spin–orbit splittings at the band edges", "method": {"name": "r²SCAN with spin–orbit coupling", "program": "dft", "known_error": "In our tests on 11 semiconductors with no atom heavier than tellurium, r²SCAN's split-off energies were typically 5% under the measured ones (in Carrier and Wei, arXiv:cond-mat/0403409), while its gaps are usually too narrow, and its spin splittings have had only one test against measurement (Sakano et al., arXiv:1205.3005)."}, "notes": ["The bands, and so the gap, were made self-consistent with spin–orbit coupling, with no atom moved.", "Coordinates of k are in the reciprocal axes of the conventional cell."], "caution": "The crystal's structure or ground state is in some doubt; see the notes after the results.", "values": {"r²SCAN_gap_without_the_coupling_eV": 0.63, "r²SCAN_gap_with_the_coupling_eV": 0.59, "valence_top_at": "near k = (0.03, 0.02, 0)", "conduction_bottom_at": "near k = (0.35, 0, 0.07)", "valence_spin_splitting_meV": 54, "conduction_spin_splitting_meV": 4}, "structure": {"cell": {"a": 3.842, "c": 12.075}, "sites": [["Rb", "1a", 0, 0, 0], ["Na", "1b", "1/3", "2/3", 0.4987], ["Ge", "1c", "2/3", "1/3", 0.3148], ["Ge", "1c", "2/3", "1/3", 0.7727], ["As", "1a", 0, 0, 0.6724], ["As", "1b", "1/3", "2/3", 0.2147]], "relaxed_in": "r²SCAN+rVV10", "starting_structure": "a calculated one from the Open Quantum Materials Database"}, "ground_state": {"method": "r²SCAN+rVV10", "program": "dft", "energy_above_hull_meV_per_atom": 49, "magnetic_order": "none"}, "notes_on_the_results": {"notes": ["Without the coupling, neither edge is a threefold level that lies clear of the other bands, so no split-off energy is given.", "Spins at the valence edge: the band's two branches lie 54 meV apart. The edge lies 0.081 Å⁻¹ from Γ, where time reversal makes them meet, and 43 meV higher than the band there. The mean of the two branches is higher at the edge too, and without the coupling the edge already lies 0.09 Å⁻¹ from Γ. So it has been moved by something besides the splitting, and no linear coefficient describes it. Close to Γ the band's branches part by 2αk, with α of 0.61 eV Å across [0 0 1] and next to nothing along it, which doesn't count as the edge's.", "Spins at the conduction edge: the band's two branches lie 3.5 meV apart. The edge is a valley away from the k-points at which time reversal makes them meet, so it has no linear coefficient. Of such points the band comes nearest to the edge at Γ, 10 meV higher, near which its branches part by 2αk, with α of 0.26 eV Å across [0 0 1] and next to nothing along it.", "The remaining notes are on the crystal's structure and ground state.", "At its size, the gap in r²SCAN+rVV10 is typically 20 to 40% too narrow, by our tests, and can be under half the real one."]}, "run_times": {"this_property": ["r²SCAN single point, 2 runs (6 atoms): 4 s (72 k-points) and 7 s (300 k-points) on 4 vCPUs (Intel Xeon).", "r²SCAN single point with band energies, 3 runs (6 atoms, 192 k-points): from 7 s (bands at 27 k-points) to 17 s (bands at 12 k-points) on 4 vCPUs (Intel Xeon), summing to 39 s.", "r²SCAN+SOC single point with band energies (6 atoms, 144 k-points, with a search for the band edges over many further k-points): 34 s on 16 vCPUs (Intel Xeon).", "Together these used 12 vCPU-minutes."]}}